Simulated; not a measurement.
{"formula": "EuPb3", "space_group": "Pm-3m", "property": "electric field gradients and quadrupole couplings", "method": {"name": "r²SCAN", "program": "dft", "known_error": "In our tests on 74 crystals, none a known magnet or with a U, 83 quadrupole couplings lay typically 10% from the measured ones, but small ones can be far off, and in four salts with nearly degenerate d orbitals Fe's Mössbauer splittings were mostly 1.6 to 3 times too large."}, "notes": ["The gradients are for atoms at rest. Vzz is the tensor's principal value of largest size.", "Spin–orbit coupling is left out, which can move the gradients at and beside Eu and Pb. In our tests it moved some heavy elements' by next to nothing, and Bi's in Bi₂Se₃ by over half.", "We haven't compared a gradient at Pb with measurement, so the known error doesn't cover it.", "The gradients are those of the magnetic state, whose order, uneven filling of the orbitals or slight distortion can give a site a gradient or an asymmetry that the structure's symmetry forbids. Where it makes a site's atoms differ, the largest is given.", "The remaining notes are on the crystal's structure and ground state.", "r²SCAN puts Eu's filled 4f levels too high, which narrows the gap of a compound of divalent Eu or closes it, and its volume can be 5% too small.", "r²SCAN can choose the wrong magnetic order in a metal."], "caution": "Some of these results are doubtful; see the notes after them.", "structure": {"cell": {"a": 4.932}, "sites": [["Eu", "1a", 0, 0, 0], ["Pb", "3c", 0, 0.5, 0.5]], "relaxed_in": "r²SCAN", "starting_structure": "a measured one from the Crystallography Open Database"}, "values": {"sites": {"Eu": {"Vzz_1e21_V_per_m2": null}, "Pb": {"Vzz_1e21_V_per_m2": 31.9, "asymmetry": 0.03, "Vzz_axis": "along ⟨100⟩"}}}, "ground_state": {"method": "r²SCAN", "program": "dft", "energy_above_hull_meV_per_atom": 0, "magnetic_order": "antiferromagnetic"}, "notes_on_the_results": {"notes": ["In 10²¹ V/m², Vzz comes out as −0.14 (asymmetry 0.00) at Eu. That isn't given as a value, since it changes much with the k-points.", "Among the atoms of Pb, Vzz lies along 3 different directions.", "By Löwdin's projections, Pb's p orbital along the axis of Vzz holds 0.67 electrons, and the two across it 0.85 each on average. These counts move charge from anions to cations, so they compare only between sites with like neighbours, and to about 0.03 electron. In our tests an imbalance of under 0.2 electron followed the gradient poorly.", "The remaining notes are on the crystal's structure and ground state.", "Learned potentials relaxed some other structures of this formula and put them higher, and DFT didn't calculate them, so one may still be lower.", "Spin–orbit coupling takes the ground state's density of states at the Fermi level from 0.27 to 0.40 per eV per atom."]}, "run_times": {"this_property": ["r²SCAN single point with electric field gradients, 2 runs (8 atoms, spin-polarised): 10 s (810 k-points) and 30 s (1,690 k-points) on 16 vCPUs (AMD EPYC).", "r²SCAN single point (8 atoms, 1,024 k-points, spin-polarised): 25 s on 16 vCPUs (AMD EPYC).", "Together these used 17 vCPU-minutes."]}}